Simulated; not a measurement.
{"formula": "Ti3GeC2", "space_group": "P6_3/mmc", "property": "relaxed structure and ground state", "method": {"name": "OFR2", "program": "VASP 6.6.1", "in_general": "The crystal is relaxed with density functional theory in VASP, a plane-wave PAW code, using OFR2, a meta-GGA functional that takes the density's Laplacian in place of the orbitals' kinetic energy, with spin. DFT starts from a learned potential's guess (PET-MAD or PET-OMat) where that lies near the starting structure, and from the starting structure too where the guess goes far. A few collinear magnetic orders are tried wherever a moment survives, and the relaxation keeps the starting symmetry unless such an order lowers it. All this is at 0 K, for perfectly ordered crystals, without zero-point energy, spin–orbit coupling, a Hubbard U or long-range dispersion forces. VASP gives the energies, forces and stresses, and our own optimiser moves the atoms and the cell, with the stress corrected for the finite cutoff. In our tests 14 of 17 magnets with up to four atoms gave a result, for 4 to 38 core-hours each, and most larger ones hadn't after three hours on 16 CPUs. Its stress missed its energy's slope by enough to move the volumes of elemental H, Mn and Fe by 4 to 5%, and its forces on Zr were noisy by up to 0.08 eV/Å. Two elements that it doesn't take here converged in it to energies that seem too low by over 0.1 eV per atom, and a compound could do the same.", "caveats": ["In our tests this functional took one or more elements, which it isn't run on, to energies that seem too low by over 0.1 eV per atom. A compound could do the same."]}, "structure": {"cell": {"a": 3.082, "c": 17.708}, "sites": [["Ti", "2a", 0, 0, 0], ["Ti", "4f", "1/3", "2/3", 0.1334], ["Ge", "2b", 0, 0, 0.25], ["C", "4f", "1/3", "2/3", 0.5721]], "relaxed_in": "OFR2", "starting_structure": "a calculated one from the Materials Project", "before_relaxation": {"space_group": "P6_3/mmc", "cell": {"a": 3.092, "c": 17.814}, "sites": [["Ti", "2a", 0, 0, 0], ["Ti", "4f", "1/3", "2/3", 0.133], ["Ge", "2b", 0, 0, 0.25], ["C", "4f", "1/3", "2/3", 0.572]]}}, "values": {"volume_Å3_per_atom": 12.14, "density_g_per_cm3": 5.48, "formation_energy_eV_per_atom": -0.976, "band_gap_eV": 0.0, "magnetic_order": "none"}, "notes_on_the_results": {"notes": ["Relaxed Ti₃GeC₂: space group P6_3/mmc, 12 atoms in the primitive cell, 12.14 Å³ per atom, 5.48 g/cm³", "Neighbours: Ti1 has 6 C at 2.19 Å and 12 Ti (6 at 2.96 and 6 at 3.08 Å) [TiC₆ octahedron]. Ti2 has 3 C at 2.08 Å, 3 Ge at 2.73 Å and 9 Ti (3 at 2.96 and 6 at 3.08 Å). Ge has 6 Ti at 2.73 Å and 6 Ge at 3.08 Å [anticuboctahedron]. C has 6 Ti (3 at 2.08 and 3 at 2.19 Å) [CTi₆ octahedron, angles 88 to 95°].", "Formation energy: −0.976 eV per atom, from hcp Ti (space group P6_3/mmc), Ge (space group Fd-3m) and graphite (space group P6_3/mmc).", "Magnetism: no moments. No lower state came from starting with parallel spins.", "Band gap (OFR2): none, so it is a metal. Its electrons could fill whole bands, but these overlap the next by at least 1.11 eV. The density of states at the Fermi level, averaged over about 0.1 eV, is 0.29 per eV per atom."]}, "run_times": {"this_calculation": ["VASP, OFR2 single point, 3 runs (12 atoms, light settings): from 3.4 min (36 k-points, spin-polarised) to 5.7 min (200 k-points, spin-polarised) on 4 vCPUs (AMD EPYC), summing to 13 min.", "VASP, OFR2 single point (12 atoms, 507 k-points): 3.2 min on 16 vCPUs (AMD EPYC).", "The learned potential PET-OMat, finite-difference Hessian to precondition DFT's relaxation, 2 runs (12 atoms): 10 to 12 s each on 4 vCPUs.", "VASP, OFR2 relaxation, 2 runs (12 atoms, 3 steps): 6.2 min (200 k-points) and 6.3 min (507 k-points) on 16 vCPUs (AMD EPYC).", "VASP, OFR2 single point with band energies (12 atoms, 507 k-points, bands at 90 k-points): 4.5 min on 16 vCPUs (AMD EPYC).", "Together these used 6.3 vCPU-hours."]}}